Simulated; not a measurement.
{"formula": "Y2Te2Se", "space_group": "Ibam", "property": "lattice thermal conductivity", "of": {"temperature_K": 300}, "method": {"name": "harmonic phonons by finite displacements in r²SCAN+rVV10", "program": "Our DFT code for the forces and phonopy 4.13 for the interpolation, with our own scripts for the force constants and sums", "known_error": "In our tests of r²SCAN, 11 of 136 crystals with a measured structure had an imaginary mode, and in 7 crystals whose lowest mode was at 20i to 73i cm⁻¹, VASP's lay within 9 cm⁻¹ of it."}, "notes": ["The electrons are smeared by 0.15 eV, which weakens any anomaly that comes from the Fermi surface.", "In a metal an imaginary mode can depend on the functional: in our test on a compound without moments, one of about 70i cm⁻¹ in r²SCAN was a real 75 in PBEsol.", "The k-points can move a metal's low modes far: in our tests a denser mesh raised one by half in one metal, and made a large imaginary one real in another.", "Wavevectors q are in the reciprocal axes of the conventional cell. After ≡ comes the shortest equivalent one.", "The values leave out spin–orbit coupling."], "caution": "The crystal's structure or ground state is in some doubt; see the notes after the results.", "structure": {"cell": {"a": 8.115, "b": 11.53, "c": 6.517}, "sites": [["Y", "8j", 0.2433, 0.1024, 0], ["Te", "8j", 0.126, 0.3519, 0], ["Se", "4a", 0, 0, 0.25]], "relaxed_in": "r²SCAN+rVV10", "starting_structure": "a calculated one from the Alexandria database"}, "values": {"conductivity_W_per_m_K": null}, "ground_state": {"method": "r²SCAN+rVV10", "program": "our DFT code", "energy_above_hull_meV_per_atom": 88, "magnetic_order": "none"}, "notes_on_the_results": {"notes": ["No conductivity was calculated, since the Boltzmann equation needs every phonon to be real.", "There are imaginary modes at 3 of the 5 wavevectors that were calculated. The lowest calculated mode is 26i cm⁻¹ at the zone-boundary point q = (0, 0, 1) ≡ (0, 1, 0). It has 57% of its kinetic energy on Se and 43% on Y. Se moves furthest. So the crystal, as calculated, would distort at 0 K, unless zero-point motion prevents it. Heat can make such a structure stable, which harmonic phonons can't show.", "The remaining notes are on the crystal's structure and ground state.", "In r²SCAN+rVV10, a gap as narrow as this crystal's is often half the real one, or less."]}, "run_times": {"this_property": ["Our DFT code, r²SCAN+rVV10 single point, 68 runs: from 11 s (10 atoms, 256 k-points) to 4.2 min (20 atoms, 288 k-points) on 16 vCPUs, summing to 87 min.", "phonopy, phonon spectrum and thermal properties from given force constants (10 atoms): 2 s on 4 vCPUs (Intel Xeon).", "phonopy, phonon density of states from given force constants (10 atoms): 1 s on 4 vCPUs (Intel Xeon).", "Together these used 23 vCPU-hours."]}}